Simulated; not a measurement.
{"formula": "RbAu2SbSe4", "space_group": "I222", "property": "effective masses", "method": {"name": "r²SCAN+rVV10 without spin–orbit coupling or phonons, as the bare bands' conductivity masses, averaged over each edge's carriers at 300 K", "program": "The DFT code and BoltzTraP2 26.3.1", "known_error": "In our tests against HSE06 with spin–orbit coupling, r²SCAN's mean masses were 8% off for the electrons of 12 semiconductors and 13% off for the holes of nine, which were mostly too light."}, "notes": ["A carrier's mass is the harmonic mean over directions.", "The distance to the next band is the least at one k-point, among the states within 0.1 eV of the edge.", "Spin–orbit coupling on its heavy atoms can change the masses markedly.", "Coordinates of k are in the reciprocal axes of the conventional cell.", "The remaining notes are on the crystal's structure and ground state.", "Without spin–orbit coupling, a narrow gap in r²SCAN+rVV10 of a compound of Sb, Te, Hg or Tl can be too wide as well as too narrow."], "values": {"electron_mass_mₑ": 0.77, "electron_masses_by_direction_mₑ": {"along a": 0.66, "along c": 0.8, "along b": 0.87}, "electron_density_of_states_mass_mₑ": 0.74, "effective_density_of_conduction_states_at_300_K_per_cm3": 1.6e+19, "conduction_bottom_at": "zone-boundary point k = (0, 0, 1)", "distance_to_the_next_conduction_band_eV": 1.17, "hole_mass_mₑ": 0.62, "hole_masses_by_direction_mₑ": {"along b": 0.37, "along c": 0.61, "along a": 2.0}, "hole_density_of_states_mass_mₑ": 0.78, "effective_density_of_valence_states_at_300_K_per_cm3": 1.7e+19, "valence_top_at": "zone-boundary point k = (0, 0, 1)", "distance_to_the_next_valence_band_eV": 0.56}, "structure": {"cell": {"a": 6.656, "b": 8.327, "c": 8.848}, "sites": [["Rb", "2a", 0, 0, 0], ["Au", "4j", 0, 0.5, 0.1707], ["Sb", "2c", 0, 0, 0.5], ["Se", "8k", 0.211, 0.1787, 0.333]], "relaxed_in": "r²SCAN+rVV10", "starting_structure": "a calculated one from the Alexandria database"}, "ground_state": {"method": "r²SCAN+rVV10", "program": "dft", "energy_above_hull_meV_per_atom": 63, "magnetic_order": "none"}, "run_times": {"this_property": ["r²SCAN+rVV10 single point with band energies (8 atoms, 96 k-points, bands at 51 k-points): 44 s on 4 vCPUs (Intel Xeon).", "r²SCAN+rVV10 single point with band energies, 5 runs (8 atoms, 96 k-points): from 17 s (bands at 197 k-points) to 31 s (bands at 320 k-points) on 16 vCPUs (Intel Xeon), summing to 1.9 min.", "BoltzTraP2, band interpolation and Boltzmann transport (8 atoms, 2 bands, 488 irreducible k-points): 18 s on 4 vCPUs (AMD EPYC).", "Together these used 35 vCPU-minutes."]}}